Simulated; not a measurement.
{"formula": "Na2CmF6", "space_group": "P-3", "property": "refractive index and optical absorption", "method": {"name": "r²SCAN by independent particles, moved to HSE06's gap, without excitons, local fields, phonons or spin–orbit coupling", "program": "dft", "known_error": "We have no test on magnets, and in our tests on 54 other crystals with direct gaps over 1.2 eV, it missed the refractive index measured below the gap by 3% on average."}, "notes": ["The onsets share the error of HSE06's gap. We have no test on such magnets, and in our tests on four magnetic dioxides of actinides HSE06 missed the measured gap by 0.3 eV on average.", "The remaining notes are on the crystal's structure and ground state.", "Nearly all the compounds of Cm from which the hull is built are copies of like elements' compounds, so a missing competing phase is likelier than usual.", "A partly filled 5f shell has several states in r²SCAN, and a calculation can end in one that is up to 0.1 eV per atom above the lowest, with another gap and another ranking of the magnetic orders.", "The ground state's moments on curium are the spins alone, without the orbital moments that spin–orbit coupling brings. The real moments on curium, and their order, may be quite different, or they may vanish.", "r²SCAN puts the filled 5f levels of curium too high and the empty ones too low, so the real gap may be much wider than r²SCAN's, as it was by 1.5 to 2 eV in our tests of three dioxides.", "r²SCAN can choose the wrong magnetic order, or give one to a crystal that really has none."], "caution": "Some of these results are doubtful; see the notes after them.", "structure": {"cell": {"a": 6.021, "c": 7.085}, "sites": [["Na", "1a", 0, 0, 0], ["Na", "1b", 0, 0, 0.5], ["Na", "2d", "1/3", "2/3", 0.1335], ["Cm", "2d", "1/3", "2/3", 0.6474], ["F", "6g", 0.0723, 0.3879, 0.391], ["F", "6g", 0.0847, 0.3781, 0.8529]], "relaxed_in": "r²SCAN", "starting_structure": "a guess, made by putting other elements into another crystal's structure, with its cell estimated from like compounds, by learned potentials and a fit to DFT's volumes"}, "values": {"refractive_index_at_long_wavelengths": 1.75, "electronic_permittivity": 3.07, "refractive_index_at_589_nm": 2.05, "refractive_index_at_589_nm_by_polarisation": {"across c": 2.03, "along c": 2.08}, "birefringence_at_long_wavelengths": 0.006, "birefringence_at_589_nm": 0.055, "abbe_number": null, "onset_of_direct_absorption_at_1_per_μm_eV": 2.25, "onset_above_band_gap_eV": 0.22, "onset_of_direct_absorption_at_10_per_μm_eV": 2.39, "direct_absorption_at_589_nm_per_μm": 0, "efficiency_of_an_ideal_solar_cell_0.5_μm_thick_by_direct_absorption_percent": 16.1}, "ground_state": {"method": "r²SCAN", "program": "dft", "energy_above_hull_meV_per_atom": 0, "magnetic_order": "ferromagnetic"}, "notes_on_the_results": {"notes": ["Every transition is moved up by 1.85 eV, which makes the least direct gap 2.17 eV, as in HSE06. The band gap in HSE06 is 2.03 eV, and without phonons nothing is absorbed between the two.", "The transition across r²SCAN's least direct gap, at A, is forbidden or nearly so: its Kane energy 2|p|²/m is under 0.01 eV. No transition at that point up to 3.0 eV higher has a mean Kane energy of 1 eV.", "The polarisations' onsets lie close together: their spread, from where one reaches 1 per μm to where all do, is 0.02 eV.", "Up to 9 eV, the mean ε₂, smoothed by 0.1 eV, has 5 peaks, of which the lowest in energy and the most prominent are 3.3 at 2.5 eV, 2.0 at 3.2 eV, 0.74 at 5.2 eV and 1.3 at 6.9 eV.", "The mean index doesn't rise from 656 nm to 486, where it is 1.92 and 1.24, so it has no Abbe number.", "Sunlight (AM1.5G) offers 14.0 mA/cm² above the band gap of 2.03 eV, of which a film 500 nm thick on a mirror, with no reflection at its front, absorbs 10.1 by direct transitions. With only the radiative loss of a perfect absorber with that gap, a film's efficiency would be 16.1%. That is as uncertain as the absorption near the edge.", "The shift exceeds the gap that it corrects, so the strength of the absorption near the edge is uncertain. Where that absorption is strong, the index is uncertain too, even at long wavelengths. In a magnet one shift for all transitions is crude, and those within an ion's own shell, which colour many such crystals, are missing. If p, d or f levels of Cm form a band edge, spin–orbit coupling mixes them, which can brighten a weak or forbidden transition, though not one that parity forbids. r²SCAN misplaces the f levels of Cm, so the transitions from or to them are unreliable."]}, "run_times": {"this_property": ["HSE06 single point with band energies, 2 runs (18 atoms, 36 k-points, bands at 3 k-points, spin-polarised): 2.5 min each on 16 vCPUs (Intel Xeon).", "PBEsol+U single point, 2 runs (18 atoms, 18 k-points, spin-polarised): 13 to 16 s each on 4 vCPUs (Intel Xeon).", "PBEsol+U search for the lowest filling of the orbitals (18 atoms, 18 k-points, spin-polarised, light settings): 45 s on 4 vCPUs (Intel Xeon).", "r²SCAN single point with independent-particle optics, 2 runs (18 atoms, 192 k-points, spin-polarised): 40 s (1 k-point for the optics, 45 empty bands) and 5.9 min (75 empty bands, k·p interpolation between the k-points) on 16 vCPUs (Intel Xeon).", "Together these used 3.1 vCPU-hours."]}}